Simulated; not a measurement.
{"formula": "IrPdB", "space_group": "Fdd2", "property": "dilute substitutional solute", "of": {"solute": "Y"}, "method": {"name": "r²SCAN supercell, relaxed in a fixed cell and corrected for its strain", "program": "dft", "known_error": "In pure non-magnetic metals, plain r²SCAN missed 22 measured heats of solution by 0.13 eV on average and up to 0.5, 32 changes of volume by 0.6 Å³ and up to 3.8, with transition metals' the worst, and 18 bindings with a vacancy by 0.07 eV and up to 0.2, and all three heats at saturation were 0.3 to 0.7 eV too high; no compound was checked."}, "notes": ["One atom of Y took the place of one of Pd or Ir or B in a supercell of 60 atoms that repeats every 9.5 Å, and the atoms were relaxed in the fixed cell. Each of three unlike sites was calculated.", "The values leave out spin–orbit coupling."], "caution": "Some of these results are doubtful; see the notes after them.", "structure": {"cell": {"a": 8.793, "b": 10.174, "c": 6.645}, "sites": [["Ir", "16b", 0.0121, 0.1328, 0], ["Pd", "16b", 0.0878, 0.1148, 0.5909], ["B", "16b", 0.0604, 0.236, 0.2679]], "relaxed_in": "r²SCAN", "starting_structure": "a measured one from the Crystallography Open Database"}, "values": {"replaces": "Pd", "heat_of_solution_from_its_element_eV": -2.76, "chemical_potential_of_the_replaced_atom_for_that_heat_from_its_element_eV": -0.4, "heat_of_solution_at_saturation_eV": 0.45, "change_of_volume_Å3_per_solute_atom": 9.1}, "ground_state": {"method": "r²SCAN", "program": "dft", "energy_above_hull_meV_per_atom": 0, "magnetic_order": "none"}, "notes_on_the_results": {"notes": ["Its heat of solution on Pd is −2.76 eV, counted from hcp Y (space group P6_3/mmc, ferromagnetic in r²SCAN, unlike the real metal; the moments lower that metal by about 40 meV per Y atom), so dissolving it gives off heat. That is for the growth of the host that favours the solute most, with a chemical potential, counted from the element at 0 K, of −0.40 eV for Pd, in equilibrium with solid IrB (structure by analogy). The heat would be −0.75 eV on Ir and 0.45 eV on B, in the growth that favours each. So those differences needn't be site preferences. The Y prefers the site of Pd to that of Ir by 2.04 eV where the host is grown poorest in Pd, the site of Pd to that of Ir by 2.00 eV where it is poorest in Ir, and the site of Pd to that of Ir by 2.19 eV where it is poorest in B. At saturation the heat on Pd is 0.45 eV, with chemical potentials, counted from the elements at 0 K, of −3.05 eV for Y and −0.23 eV for Pd, in equilibrium with solid Pd₃B from the Materials Project, solid Pd₂B from the Materials Project and solid Y₂Ir₉B₆ from OQMD. That heat depends on how stable solid Y₂Ir₉B₆ really is, for which only a predicted structure was used. The higher the heat at saturation, the less dissolves.", "With the Y on Pd, relaxing moves the nearest atoms: 3 B by 0.14 to 0.30 Å outwards. The Y ends 0.16 Å off the site, and as nearest neighbours has 3 B at 2.56 to 2.71 Å, 4 Pd at 2.78 to 3.01 Å and 5 Ir at 2.81 to 2.99 Å. By the cell's stress and the host's bulk modulus, each atom of Y would swell the crystal by 9.1 Å³, or 73% of a mean atom's volume. For the fixed cell's strain, 0.06 eV has been taken off its energy there. For a large misfit, larger cells changed the heats by up to 0.2 eV in our three tests, and may change them by more. One B lies 5.9 Å away, about as far as the supercell reaches, yet its bond to one Pd, which is 5.0 Å from the defect, goes from 2.49 to 2.61 Å. So the distortion may be that of the defect and its copies together, and a lone one's may differ. This state has no moments, and no run started with one on the solute.", "On Ir the Y would change the volume by +13.5 Å³, and has 4 B at 2.59 to 2.66 Å, 5 Pd at 2.70 to 2.94 Å and 3 Ir at 2.95 to 2.98 Å.", "With the Y on B, a check fails. Of the 15 atoms over 5.2 Å away, it moves 1 by more than the 0.5 Å that is allowed. The largest such move is Pd's 0.77 Å, so the supercell may be too small for it, or the crystal unstable. That bears only on a much dearer site's figure.", "No site between the atoms was calculated. Each cell was relaxed again after the Y had been pushed 0.3 Å off its place, so that no symmetry could hold it. That gained no more than 0.02 eV. A lower form may still have been missed. Zero-point motion and the entropy of vibrations are left out."]}, "run_times": {"this_property": ["Choice of a supercell: 3 s on 16 vCPUs (AMD EPYC).", "r²SCAN single point, 9 runs: from 39 s (12 atoms, 960 k-points) to 4.6 min (60 atoms, 192 k-points) on 16 vCPUs (AMD EPYC), summing to 20 min.", "r²SCAN relaxation in a fixed cell, 9 runs (60 atoms, 24 k-points): from 58 s (6 steps) to 4.4 min (21 steps) on 16 vCPUs, summing to 16 min.", "Together these used 9.6 vCPU-hours.", "Its runs, timed or not, include those on the perfect crystal, but not any shared ones behind its elements' energies and its competing phases."]}}